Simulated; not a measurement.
{"formula": "K2RuO4", "space_group": "Pnma", "property": "phonon spectrum", "method": {"name": "harmonic phonons by finite displacements in r²SCAN", "program": "Our DFT code for the forces and phonopy 4.13 for the interpolation, with our own scripts for the force constants and sums", "known_error": "In our tests of r²SCAN, 11 of 136 crystals with a measured structure had an imaginary mode, and in 7 crystals whose lowest mode was at 20i to 73i cm⁻¹, VASP's lay within 9 cm⁻¹ of it."}, "notes": ["The force constants are from frozen waves at 8 distinct wavevectors, on a superlattice that is at least 12 Å across.", "Its magnetic state has less symmetry than its space group, as has any distortion that comes with it, which can split modes, and where it makes two kinds of one named point, the softer is listed.", "The LO–TO splitting is from Born charges and ε∞ found by perturbation theory in our DFT code with PBEsol+U, on the crystal as relaxed in PBEsol+U, with a U of 3.5 eV on Ru, so the longitudinal modes and the highest frequency are less sure than the rest.", "The optical frequencies at Γ are without the shift of the longitudinal modes.", "The zone's boundary is listed only where a wave doubles the cell.", "The dispersion's lines are in the reciprocal axes of the conventional cell, and run from Γ up to the wave that doubles the primitive cell. A point with * is interpolated, which is least sure for the lowest branches, and can make a real mode imaginary. At ζ = 0 the longitudinal modes have their shift for that direction. A mode with * that lies below the lowest calculated one may be the interpolation's own error. The moments make some equivalent directions unlike. Each line is only one of those, and its indices don't say which.", "A negative frequency is an imaginary one.", "Wavevectors q are in the reciprocal axes of the conventional cell.", "The remaining notes are on the crystal's structure and ground state.", "r²SCAN can choose the wrong magnetic order, or give one to a crystal that really has none."], "caution": "Some of these results are doubtful; see the notes after them.", "structure": {"cell": {"a": 7.75, "b": 6.07, "c": 10.66}, "sites": [["K", "4c", 0, 0.25, 0.2065], ["K", "4c", 0.1525, 0.25, 0.5677], ["Ru", "4c", 0.2117, 0.25, 0.9202], ["O", "4c", 0.3173, 0.25, 0.069], ["O", "4c", 0.4861, 0.25, 0.5644], ["O", "8d", 0.212, 0.5129, 0.3408]], "relaxed_in": "r²SCAN", "starting_structure": "a calculated one from the Materials Project"}, "values": {"has_imaginary_modes": true, "most_imaginary_frequency_cm-1": -47, "most_imaginary_at": "q = (1/2, 0, 0)", "highest_frequency_cm-1": 870, "optical_frequencies_at_gamma_cm-1": [-44, -23, -11, 26, 43, 48, 48, 50, 60, 61, 68, 68, 72, 74, 76, 76, 81, 81, 82, 89, 91, 92, 94, 94, 97, 101, 104, 110, 110, 124, 127, 130, 133, 135, 138, 140, 140, 140, 145, 153, 156, 162, 162, 166, 169, 205, 210, 217, 232, 233, 234, 235, 238, 249, 249, 251, 256, 257, 267, 269, 273, 276, 276, 287, 289, 761, 770, 777, 781, 782, 784, 785, 796, 811, 820, 822, 825, 858, 860, 860, 861], "highest_longitudinal_frequency_at_gamma_cm-1": 870, "frequencies_at_zone_boundary_cm-1": {"q = (1/2, 0, 0)": [-47, -47, 37, 37, 41, 41, 43, 43, 58, 58, 59, 59, 65, 65, 66, 66, 78, 78, 87, 87, 87, 87, 92, 92, 92, 92, 98, 98, 104, 104, 115, 115, 131, 131, 131, 131, 137, 137, 141, 141, 147, 147, 154, 154, 160, 160, 166, 166, 216, 216, 218, 218, 224, 224, 229, 229, 256, 256, 256, 256, 265, 265, 274, 274, 280, 280, 286, 286, 765, 765, 782, 782, 783, 783, 792, 792, 821, 821, 840, 840, 858, 858, 867, 867], "q = (0, 0, 1/2)": [-37, -37, 31, 31, 32, 32, 41, 41, 51, 51, 58, 58, 59, 59, 63, 63, 73, 73, 80, 80, 85, 85, 93, 93, 95, 95, 98, 98, 99, 99, 103, 103, 128, 128, 132, 132, 136, 136, 139, 139, 152, 152, 157, 157, 161, 161, 173, 173, 208, 208, 233, 233, 235, 235, 239, 239, 250, 250, 256, 256, 261, 261, 273, 273, 274, 274, 289, 289, 768, 768, 781, 781, 784, 784, 801, 801, 816, 816, 830, 830, 859, 859, 860, 860], "q = (1/2, 0, 1/2)": [-34, -34, 30, 30, 39, 39, 48, 48, 50, 50, 56, 56, 66, 66, 73, 73, 77, 77, 83, 83, 89, 89, 95, 95, 96, 96, 97, 97, 103, 103, 118, 118, 130, 130, 130, 130, 138, 138, 139, 139, 148, 148, 152, 152, 158, 158, 167, 167, 217, 217, 218, 218, 226, 226, 228, 228, 256, 256, 256, 256, 264, 264, 274, 274, 281, 281, 285, 285, 770, 770, 783, 783, 783, 783, 788, 788, 824, 824, 836, 836, 858, 858, 866, 866], "q = (0, 1/2, 1/2)": [-25, -25, 20, 20, 41, 41, 52, 52, 54, 54, 64, 64, 72, 72, 74, 74, 80, 80, 88, 88, 89, 89, 93, 93, 98, 98, 100, 100, 110, 110, 112, 112, 127, 127, 128, 128, 129, 129, 145, 145, 151, 151, 155, 155, 159, 159, 163, 163, 209, 209, 233, 233, 234, 234, 243, 243, 248, 248, 248, 248, 267, 267, 274, 274, 278, 278, 283, 283, 764, 764, 771, 771, 796, 796, 808, 808, 811, 811, 837, 837, 856, 856, 858, 858], "q = (0, 1/2, 0)": [4, 5, 13, 13, 47, 47, 56, 56, 61, 61, 65, 65, 68, 68, 71, 71, 76, 76, 78, 78, 90, 90, 92, 92, 96, 96, 106, 106, 108, 108, 113, 114, 126, 126, 128, 128, 134, 134, 147, 147, 153, 153, 155, 155, 158, 158, 158, 158, 212, 212, 229, 230, 238, 239, 240, 241, 245, 246, 250, 251, 264, 265, 276, 276, 277, 277, 282, 283, 767, 767, 770, 770, 799, 799, 802, 802, 815, 816, 837, 837, 856, 857, 857, 858], "q = (1/2, 1/2, 1/2)": [27, 27, 27, 27, 57, 57, 57, 57, 67, 67, 67, 67, 75, 75, 75, 75, 81, 81, 81, 81, 91, 91, 91, 91, 103, 103, 103, 103, 115, 115, 115, 115, 124, 124, 124, 124, 138, 138, 138, 138, 151, 151, 151, 151, 160, 160, 160, 160, 219, 219, 219, 219, 227, 227, 227, 227, 257, 257, 257, 257, 268, 268, 268, 268, 277, 277, 278, 278, 767, 767, 767, 767, 803, 803, 803, 803, 825, 825, 825, 825, 858, 858, 859, 859], "q = (1/2, 1/2, 0)": [44, 44, 45, 45, 51, 51, 52, 52, 66, 66, 66, 66, 71, 71, 71, 71, 81, 81, 81, 81, 94, 94, 94, 94, 99, 99, 99, 99, 113, 113, 113, 113, 128, 128, 128, 128, 138, 138, 138, 138, 150, 150, 151, 151, 162, 162, 162, 162, 218, 218, 218, 218, 227, 227, 228, 228, 257, 257, 257, 257, 269, 269, 269, 269, 277, 277, 277, 277, 767, 767, 767, 767, 804, 804, 804, 804, 825, 825, 825, 825, 858, 858, 859, 859]}, "dispersion_cm-1": {"(ζ, 0, 0)": {"ζ = 0": [-44, -23, -11, 0, 0, 0, 26, 43, 48, 48, 50, 60, 61, 68, 68, 72, 74, 76, 76, 81, 81, 82, 89, 91, 92, 94, 95, 97, 101, 106, 110, 110, 124, 127, 130, 134, 135, 138, 140, 140, 140, 145, 153, 156, 162, 165, 169, 194, 205, 210, 217, 232, 233, 234, 238, 240, 249, 249, 251, 257, 261, 267, 273, 276, 276, 287, 289, 289, 761, 770, 777, 781, 781, 784, 785, 811, 815, 820, 825, 845, 858, 860, 861, 870], "ζ = 1/4*": [-48, -36, 22, 23, 30, 31, 42, 46, 50, 55, 60, 61, 63, 63, 66, 70, 72, 78, 81, 81, 83, 87, 87, 92, 93, 94, 98, 99, 101, 108, 111, 114, 126, 128, 131, 135, 136, 138, 140, 141, 144, 145, 147, 154, 161, 163, 169, 184, 208, 212, 218, 226, 228, 230, 233, 236, 252, 252, 254, 254, 266, 266, 273, 275, 275, 285, 287, 288, 762, 768, 782, 782, 782, 783, 785, 803, 819, 821, 830, 844, 858, 860, 862, 870], "ζ = 1/3*": [-49, -40, 30, 30, 34, 35, 45, 46, 57, 57, 60, 60, 62, 63, 66, 69, 72, 79, 82, 84, 85, 87, 88, 92, 93, 94, 98, 99, 102, 106, 113, 115, 127, 129, 132, 135, 136, 137, 140, 143, 144, 146, 147, 153, 161, 161, 168, 178, 211, 213, 220, 223, 224, 228, 231, 233, 254, 254, 255, 255, 266, 266, 273, 275, 276, 284, 286, 288, 763, 767, 782, 782, 783, 784, 785, 799, 820, 821, 834, 843, 858, 859, 864, 869], "ζ = 1/2": [-47, -47, 37, 37, 41, 41, 43, 43, 58, 58, 59, 59, 65, 65, 66, 66, 78, 78, 87, 87, 87, 87, 92, 92, 92, 92, 98, 98, 104, 104, 115, 115, 131, 131, 131, 131, 137, 137, 141, 141, 147, 147, 154, 154, 160, 160, 166, 166, 216, 216, 218, 218, 224, 224, 229, 229, 256, 256, 256, 256, 265, 265, 274, 274, 280, 280, 286, 286, 765, 765, 782, 782, 783, 783, 792, 792, 821, 821, 840, 840, 858, 858, 867, 867]}, "(0, ζ, 0)": {"ζ = 0": [-44, -11, 0, 0, 0, 7, 26, 43, 48, 48, 50, 60, 61, 68, 68, 74, 74, 76, 76, 81, 81, 89, 91, 92, 94, 95, 97, 101, 104, 109, 110, 110, 124, 127, 130, 133, 138, 140, 140, 140, 145, 153, 156, 162, 162, 165, 165, 169, 205, 217, 232, 233, 234, 235, 235, 238, 249, 249, 251, 257, 257, 267, 269, 273, 276, 276, 287, 289, 761, 770, 777, 781, 781, 785, 796, 811, 820, 822, 825, 831, 858, 860, 860, 861], "ζ = 1/4*": [-29, -20, -9, 19, 41, 46, 49, 49, 53, 54, 54, 67, 67, 68, 70, 73, 76, 77, 80, 81, 82, 84, 91, 92, 94, 96, 99, 102, 105, 107, 108, 108, 124, 129, 131, 134, 137, 142, 144, 145, 146, 154, 154, 156, 159, 161, 161, 162, 209, 215, 229, 233, 236, 237, 238, 238, 248, 248, 253, 256, 258, 267, 268, 275, 276, 276, 285, 288, 762, 769, 773, 777, 789, 792, 798, 808, 819, 820, 830, 834, 857, 858, 859, 860], "ζ = 1/2": [4, 5, 13, 13, 47, 47, 56, 56, 61, 61, 65, 65, 68, 68, 71, 71, 76, 76, 78, 78, 90, 90, 92, 92, 96, 96, 106, 106, 108, 108, 113, 114, 126, 126, 128, 128, 134, 134, 147, 147, 153, 153, 155, 155, 158, 158, 158, 158, 212, 212, 229, 230, 238, 239, 240, 241, 245, 246, 250, 251, 264, 265, 276, 276, 277, 277, 282, 283, 767, 767, 770, 770, 799, 799, 802, 802, 815, 816, 837, 837, 856, 857, 857, 858]}, "(0, 0, ζ)": {"ζ = 0": [-44, -23, -11, 0, 0, 0, 26, 43, 48, 50, 51, 60, 61, 68, 68, 72, 74, 76, 76, 81, 82, 89, 91, 92, 92, 95, 97, 100, 101, 104, 110, 110, 124, 127, 130, 133, 135, 138, 140, 140, 140, 153, 156, 161, 162, 162, 169, 178, 205, 210, 232, 233, 234, 235, 238, 241, 249, 251, 252, 257, 257, 267, 269, 273, 276, 276, 287, 290, 761, 777, 781, 781, 784, 785, 796, 801, 811, 822, 825, 831, 858, 860, 860, 861], "ζ = 1/4*": [-42, -28, -9, 17, 27, 31, 33, 42, 44, 52, 53, 59, 60, 62, 66, 70, 76, 76, 76, 81, 85, 88, 90, 92, 93, 95, 96, 98, 101, 102, 107, 108, 125, 129, 131, 132, 135, 139, 139, 140, 144, 154, 156, 160, 161, 162, 171, 176, 206, 209, 232, 234, 234, 235, 238, 241, 249, 251, 253, 256, 258, 264, 271, 273, 275, 275, 288, 290, 763, 774, 781, 781, 784, 785, 798, 801, 812, 820, 828, 830, 858, 859, 860, 861], "ζ = 1/2": [-37, -37, 31, 31, 32, 32, 41, 41, 51, 51, 58, 58, 59, 59, 63, 63, 73, 73, 80, 80, 85, 85, 93, 93, 95, 95, 98, 98, 99, 99, 103, 103, 128, 128, 132, 132, 136, 136, 139, 139, 152, 152, 157, 157, 161, 161, 173, 173, 208, 208, 233, 233, 235, 235, 239, 239, 250, 250, 256, 256, 261, 261, 273, 273, 274, 274, 289, 289, 768, 768, 781, 781, 784, 784, 801, 801, 816, 816, 830, 830, 859, 859, 860, 860]}}, "density_of_states": {"bin_width_cm-1": 50, "percent_of_modes": [6, 24, 17, 8, 10, 14, 0, 0, 0, 0, 0, 0, 0, 0, 0, 8, 7, 5], "percent_imaginary": 1.9}, "mean_frequency_cm-1": null, "zero_point_energy_meV_per_atom": null, "vibrational_entropy_J_per_K_mol_atoms": null, "isochoric_heat_capacity_J_per_K_mol_atoms": null}, "ground_state": {"method": "r²SCAN", "program": "our DFT code", "energy_above_hull_meV_per_atom": 33, "magnetic_order": "antiferromagnetic"}, "notes_on_the_results": {"notes": ["There are imaginary modes at 5 of the 8 wavevectors that were calculated. The lowest calculated mode is 47i cm⁻¹ at q = (1/2, 0, 0). It has 77% of its kinetic energy on O and 18% on K. O moves furthest. So the crystal would distort at 0 K, unless zero-point motion prevents it. Heat can make such a structure stable, which harmonic phonons can't show.", "The sums over the modes don't count as values, since they need every mode to be real. With every imaginary mode, which is 1.9% of all, taken as a real one of the same size, the sums over the zone give a mean frequency of 270 cm⁻¹, a zero-point energy of 50.2 meV per atom, and at 298 K an entropy of 32.6 and a heat capacity of 20.7 J/(K·mol of atoms). The lowest gap in the spectrum runs from 194 to 205 cm⁻¹.", "The forces are those of its calculated antiferromagnetic order at 0 K.", "The remaining notes are on the crystal's structure and ground state.", "The crystal lies 33 meV per atom above another structure of this formula, one built by analogy with a form of Na₂RuO₄, in space group P2_1/c.", "Without a U, the gap in r²SCAN of a compound with moments on an open d shell can be several times too narrow.", "The ground state leaves out spin–orbit coupling, which is strong on Ru, and can change or remove the moments, and with them the order and any gap."]}, "run_times": {"this_property": ["Our DFT code, r²SCAN single point, 190 runs (spin-polarised): from 40 s (56 atoms, 32 k-points) to 2.6 min (112 atoms, 16 k-points) on 16 vCPUs (AMD EPYC), summing to 5.4 h.", "Our DFT code, PBEsol+U single point, 5 runs (56 atoms, spin-polarised): from 12 s (12 k-points) to 35 s (54 k-points) on 16 vCPUs (AMD EPYC), summing to 91 s.", "Our DFT code, PBEsol+U search for the lowest filling of the orbitals, 2 runs (56 atoms, 4 k-points, spin-polarised, light settings): 35 to 42 s each on 4 vCPUs (AMD EPYC).", "Our DFT code, PBEsol+U relaxation, 2 runs (56 atoms, 12 k-points, spin-polarised): 24 s (5 steps) and 38 s (6 steps) on 16 vCPUs (AMD EPYC).", "Our DFT code, PBEsol+U single point with band energies, 2 runs (56 atoms, 54 k-points, spin-polarised): 83 s (bands at 39 k-points) and 2.2 min (bands at 54 k-points) on 16 vCPUs (AMD EPYC).", "Our DFT code, PBEsol+U DFPT permittivity and Born charges with their ground state (56 atoms, 24 k-points, further k-points of its own for the field's response, spin-polarised): 3.2 min on 16 vCPUs (AMD EPYC).", "phonopy, phonon spectrum and thermal properties from given force constants (28 atoms): 21 s on 4 vCPUs (Intel Xeon).", "phonopy, phonon density of states from given force constants (28 atoms): 3 s on 4 vCPUs (Intel Xeon).", "phonopy, phonon dispersion from given force constants (28 atoms): 2 s on 4 vCPUs (Intel Xeon).", "Together these used 90 vCPU-hours."]}}